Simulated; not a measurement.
{"formula": "Sc2Ni2Ga", "space_group": "Immm", "property": "relaxed structure and formation energy", "method": {"name": "r²SCAN", "program": "dft", "known_error": "On alloys and other crystals with few anions or none in our tests, it missed measured formation enthalpies by 0.05 eV per atom and volumes by 1.5% on average. Its competing phases and elements may have used one too. Put on one zero, their energies agreed within 0.13 meV per atom in nine of ten, but about one magnetic run in fifty ended in another state."}, "notes": ["A learned potential took the relaxation's first steps, and DFT finished it. No distortion of lower symmetry was looked for, except any that an order of spins or orbitals brings, so the crystal may be unstable against one.", "The hull is built from a list of measured and predicted phases of these elements, in the same method. Most of those were relaxed by a learned potential and then loosely by DFT, which in a few left the potential's cell as it was.", "In our tests the cohesive energies of 22 transition metals missed by 0.4 eV per atom on average, and a compound carries its elements' errors in proportion.", "The states at the Fermi level are averaged over about 0.1 eV."], "structure": {"cell": {"a": 4.079, "b": 5.107, "c": 7.561}, "sites": [["Sc", "4i", 0, 0, 0.2972], ["Ni", "4g", 0, 0.2691, 0], ["Ga", "2b", 0, 0.5, 0.5]], "relaxed_in": "r²SCAN", "before_relaxation": {"source": "a calculated one from the Open Quantum Materials Database", "space_group": "Immm", "cell": {"a": 4.096, "b": 5.151, "c": 7.589}, "sites": [["Sc", "4i", 0, 0, 0.2975], ["Ni", "4g", 0, 0.2694, 0], ["Ga", "2b", 0, 0.5, 0.5]]}}, "values": {"formation_energy_eV_per_atom": -0.616, "energy_above_hull_meV_per_atom": 0, "cohesive_energy_eV_per_atom": 4.66, "band_gap_eV": 0.0, "states_at_fermi_level_per_eV_per_atom": 0.57, "unenhanced_sommerfeld_coefficient_mJ_per_K2_per_mol_of_atoms": 1.35, "density_g_per_cm3": 5.84, "volume_Å3_per_atom": 15.75, "magnetic_order": "none", "dimensions_of_bonding": 3, "is_polar": false, "nearest_neighbours_Å": {"Ni–Ni": 2.36, "Ni–Ga": 2.46, "Sc–Ni": 2.63}, "neighbours": {"Sc": "6 Ni (2 at 2.63 and 4 at 2.81 Å), 4 Ga (2 at 2.98 and 2 at 3.03 Å) and 5 Sc (1 at 3.07 and 4 at 3.34 Å)", "Ni": "2 Ni at 2.36 and 2.75 Å, 2 Ga at 2.46 Å and 6 Sc (2 at 2.63 and 4 at 2.81 Å)", "Ga": "4 Ni at 2.46 Å and 8 Sc (4 at 2.98 and 4 at 3.03 Å) [distorted icosahedron]"}, "lowest_mixture_of_other_formulas": [{"formula": "Sc2Ni3Ga", "space_group": "P6_3/mmc", "share_of_atoms": 0.525, "formation_energy_eV_per_atom": -0.602, "structure_is_from": "OQMD"}, {"formula": "Sc11Ni4Ga9", "space_group": "Cmmm", "share_of_atoms": 0.3, "formation_energy_eV_per_atom": -0.674, "structure_is_from": "Alexandria"}, {"formula": "ScNi", "space_group": "Pm-3m", "share_of_atoms": 0.175, "formation_energy_eV_per_atom": -0.466, "structure_is_from": "the Materials Project"}], "energy_above_that_mixture_meV_per_atom": -15}, "notes_on_the_results": {"notes": ["The formation energy is relative to hcp Sc (ferromagnetic in r²SCAN, unlike the real metal; the moments lower it by about 40 meV per atom), ferromagnetic fcc Ni and α-Ga.", "Learned potentials relaxed some other structures of this formula and put them higher, and DFT didn't calculate them. The nearest is in space group P4/mbm, and is estimated to lie about 65 meV per atom higher.", "The relaxed crystal is itself among the listed phases, one built by analogy with a form of Y₂Ni₂Ga.", "No lower state came from starting with parallel or opposed spins."]}, "run_times": {"relaxation_and_ground_state": ["The learned potential PET-OMat, first guess at the structure, which DFT may not use (5 atoms): 15 s on 4 vCPUs (AMD EPYC).", "r²SCAN single point, 9 runs: from 8 s (5 atoms, 576 k-points, light settings) to 30 s (10 atoms, 270 k-points, spin-polarised, light settings) on 4 vCPUs (AMD EPYC), summing to 2.3 min.", "r²SCAN single point, 3 runs (10 atoms, 288 k-points, spin-polarised, light settings): 13 to 16 s each on 16 vCPUs (AMD EPYC), summing to 45 s.", "r²SCAN relaxation (5 atoms, 576 k-points, 5 steps): 16 s on 4 vCPUs (AMD EPYC).", "r²SCAN single point with band energies (5 atoms, 576 k-points, bands at 476 k-points): 22 s on 4 vCPUs (AMD EPYC).", "Together these used 25 vCPU-minutes."]}}